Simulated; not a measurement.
{"formula": "VSb2O5", "space_group": "Pnma", "property": "Mössbauer parameters", "of": {"nucleus": "121Sb"}, "method": {"name": "r²SCAN", "program": "dft", "known_error": "In our tests its isomer shifts missed 16 measured ones by 0.5 mm/s on average, and its quadrupole couplings missed 83 measured ones of various elements, three of them Sb's, by 10% in the median."}, "notes": ["The parameters are for atoms at rest. Velocities are for the γ ray of 37.13 keV. They are calculated without the U, on the structure and in the magnetic order that r²SCAN+U gave. The coupling is eQVzz, for the ground level's tabulated quadrupole moment Q of −543 mb (Stone, IAEA, INDC(NDS)-0833, 2021).", "The hyperfine field rests on the calculated magnetic order, leaves out its orbital and dipolar parts, and isn't given as a value. At Sb in Pd₂MnSb it was 15% too large (Phys. Rev. C 13, OSTI 7362589).", "The isomer shift is against InSb, from the density at the nucleus by a straight line that is fitted to the measured shifts of 16 sites. In our tests that line put InSb itself at +0.47 mm/s, and not at zero. How well it ranks similar crystals hasn't been tested.", "Spin–orbit coupling is left out, which can move the gradients at and beside Sb. In our tests it moved some heavy elements' by next to nothing, and Bi's in Bi₂Se₃ by over half.", "The gradients are those of the magnetic state, whose order, uneven filling of the orbitals or slight distortion can give a site a gradient or an asymmetry that the structure's symmetry forbids.", "The remaining notes are on the crystal's structure and ground state.", "r²SCAN+U can choose the wrong magnetic order, or give one to a crystal that really has none.", "A U can give moments to a compound with one d electron that really has none, as it does the metal SrVO₃, and VO₂, whose ions really pair."], "caution": "The crystal's structure or ground state is in some doubt; see the notes after the results.", "values": {"sites": {"Sb": {"isomer_shift_mm_per_s": -3.9, "quadrupole_coupling_mm_per_s": 16.34, "Vzz_1e21_V_per_m2": -37.3, "asymmetry": 0.25, "Vzz_axis": "at 54° to its shortest bond (to O)", "contact_hyperfine_field_T": null}}}, "structure": {"cell": {"a": 5.511, "b": 17.935, "c": 4.875}, "sites": [["V", "4c", 0.1723, 0.25, 0.1208], ["Sb", "8d", 0.1777, 0.5891, 0.9678], ["O", "4c", 0.1586, 0.25, 0.7936], ["O", "8d", 0.0763, 0.6787, 0.7426], ["O", "8d", 0.1342, 0.0439, 0.1604]], "relaxed_in": "r²SCAN+U (U = 1 eV on V)", "starting_structure": "a measured one from the Crystallography Open Database"}, "ground_state": {"method": "r²SCAN+U", "program": "dft", "energy_above_hull_meV_per_atom": 15, "magnetic_order": "antiferromagnetic"}, "notes_on_the_results": {"notes": ["At Sb the calculation gives a contact hyperfine field of size 1.4 T.", "By Löwdin's projections, Sb's valence shell holds 1.70 s and 1.87 p electrons, of which the p orbital along the axis of Vzz holds 0.85 electrons, and the two across it 0.51 each on average. These counts move charge from anions to cations, so they compare only between sites with like neighbours, and to about 0.03 electron. In our tests such counts followed large changes of a gradient, but not always those of about 10%. In a few test crystals an s electron was worth about −19 mm/s of shift, and a p electron +1.", "The remaining notes are on the crystal's structure and ground state.", "The electrons with a U may settle in several states, and this is the lowest that a search found in this cell."]}, "run_times": {"this_property": ["r²SCAN single point, 3 runs (64 atoms, spin-polarised): from 48 s (12 k-points) to 4.2 min (48 k-points) on 16 vCPUs (AMD EPYC), summing to 8.8 min.", "r²SCAN single point with electric field gradients (64 atoms, 48 k-points, spin-polarised): 3.0 min on 16 vCPUs (AMD EPYC).", "Together these used 3.2 vCPU-hours."]}}